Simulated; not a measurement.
{"material": "amorphous Si₇₆B₂₄ oxide", "nominal_atomic_percent": {"B": 8.33, "O": 65.28, "Si": 26.39}, "how_its_cells_were_made": "The learned potential PET-MAD-S 1.6 cooled 6 melts of about 98 atoms (starting temperature 4500 K) at 120 K/ps, with its pressure corrected to DFT's, to 45% of their starting temperature, and then to 300 K in a few ps. VASP, in r²SCAN+rVV10 without spin, then relaxed each glass's atoms and volume at 0 K. Springs kept the hot anions from pairing. So fast a quench leaves more disorder than a real glass has, and the composition may really crystallise or unmix.", "caution": "Some of these results are doubtful; see the notes after them.", "cell": "Number 4 of 6. One cell's values scatter about the glass's.", "atoms_in_the_cell": {"B": 8, "O": 64, "Si": 26}, "structure": {"method": "A learned potential's quench, last relaxed in r²SCAN+rVV10 by our DFT code.", "cubic_cell_side_angstrom": 11.53, "positions_angstrom": {"B": [[8.28, 1.91, 1.31], [9.23, 3.96, 5.24], [0.91, 2.04, 3.03], [7.11, 11.45, 0.07], [10.79, 9.84, 3.13], [4.88, 3.02, 4.36], [10.1, 9.96, 7.3], [4.4, 8.96, 3.76]], "O": [[11.09, 0.75, 0.72], [0.19, 10.13, 2.22], [5.59, 9.92, 9.1], [3.68, 10.36, 7.14], [10.2, 3.1, 4.85], [4.76, 2.53, 10.75], [11.5, 2.75, 2.34], [2.2, 8.28, 6.9], [9.62, 10.58, 3.41], [7.93, 6.03, 11.35], [1.71, 10.88, 0.27], [11.42, 1.13, 6.06], [7.56, 4.93, 2.19], [11.24, 10.62, 7.62], [3.39, 9.08, 4.67], [0.52, 3.61, 6.59], [6.05, 6.98, 5.35], [7.57, 2.3, 2.41], [1.65, 8.29, 11.35], [6.58, 1.26, 9.18], [6.11, 7.0, 1.56], [1.56, 5.87, 7.27], [1.53, 5.58, 11.2], [0.3, 3.15, 11.36], [9.59, 9.13, 8.25], [4.12, 2.44, 5.11], [9.52, 10.1, 6.08], [7.99, 0.75, 0.66], [8.04, 3.94, 4.56], [10.43, 5.26, 11.06], [5.68, 3.66, 3.56], [9.38, 4.83, 6.3], [5.68, 9.26, 4.16], [10.8, 8.76, 4.02], [11.35, 9.73, 10.26], [9.33, 2.68, 0.85], [5.18, 7.48, 7.77], [8.1, 3.18, 7.74], [5.65, 4.76, 0.38], [1.5, 10.55, 5.69], [6.78, 9.15, 6.71], [5.4, 3.01, 7.75], [3.72, 6.88, 0.36], [7.01, 5.57, 7.32], [4.0, 0.54, 9.3], [5.31, 8.9, 0.02], [2.76, 3.59, 7.91], [7.07, 8.16, 9.45], [4.5, 4.8, 9.43], [2.37, 10.01, 9.43], [1.49, 0.9, 2.49], [4.48, 5.23, 6.74], [9.74, 7.63, 10.34], [7.53, 10.24, 11.12], [6.85, 3.76, 9.85], [2.69, 7.06, 9.33], [0.25, 7.71, 8.62], [0.49, 4.35, 9.1], [1.84, 0.53, 7.84], [9.04, 5.5, 8.89], [1.21, 2.45, 4.29], [5.77, 0.23, 11.39], [8.12, 8.51, 4.55], [4.16, 8.54, 2.47]], "Si": [[1.39, 9.74, 10.7], [6.85, 5.69, 0.96], [8.4, 4.8, 7.59], [5.39, 4.01, 10.53], [0.75, 11.52, 6.77], [10.91, 2.35, 0.89], [7.28, 3.7, 3.17], [0.74, 11.43, 1.43], [6.17, 8.7, 8.15], [2.41, 6.92, 10.93], [0.1, 2.61, 5.44], [1.34, 4.35, 7.73], [5.24, 1.1, 10.13], [3.04, 11.12, 8.44], [4.79, 7.84, 1.13], [6.65, 8.5, 5.2], [1.7, 7.28, 8.04], [9.23, 6.1, 10.39], [4.25, 4.14, 7.93], [0.33, 4.62, 10.68], [6.79, 2.75, 8.57], [9.42, 9.45, 4.62], [6.39, 9.31, 10.43], [10.63, 8.57, 9.39], [5.68, 6.29, 6.77], [2.73, 9.55, 6.06]]}}, "density": {"method": "The volume that VASP's r²SCAN+rVV10 gave after the learned potential's quench.", "known_error": "It was 4% from the measured density (root mean square) in 45 oxide glasses and dense films.", "g_per_cm3": 1.99}, "thermal_conductivity": {"method": "Calculated by the harmonic theory of Allen and Feldman, in r²SCAN+rVV10 without spin, by our plane-wave PAW DFT code. That relaxed the cell's atoms again at its volume, to 0.003 eV/Å, and found its force constants by perturbation theory, at 500 eV and Γ. They were interpolated to 4×4×4 wavevectors, with the long-ranged forces of the Born charges. A mode's diffusivity sums its couplings to the others by the heat flux, and we gave that sum's delta function a Gaussian's standard deviation of 1.6 meV, which is four spacings of the lower half of the modes. The modes have Bose–Einstein statistics, and the structure is frozen at every temperature. Anharmonicity, the long free paths of sound waves, any electrons' heat and a film's interfaces are left out.", "known_error": "It usually reads low, and it failed its check on films. For about 55 bulk oxide glasses at room temperature, it gave a median 0.8 of the measured value, and 0.65 to 1.1 for eight in ten. About a quarter of those were measured as diffusivities, which we multiplied by our own heat capacities. For 19 oxide and nitride films the median was 0.8 too, but that range was 0.5 to 1.6, and it predicted the changes between one laboratory's films no better than assuming none. In–Zn and In–Ga–Zn oxides read 0.45 to 0.75, and no oxide of Hf or Zr could be checked. Other temperatures are nearly unchecked, and the cold values can be much lower still, as Si₃N₄'s was at 100 K.", "at_300_k_w_per_m_k": 0.703, "along_x_y_and_z_at_300_k_w_per_m_k": [0.669, 0.715, 0.727], "by_temperature_w_per_m_k": {"100 K": 0.355, "150 K": 0.488, "200 K": 0.582, "250 K": 0.651, "300 K": 0.703, "400 K": 0.777, "500 K": 0.824, "600 K": 0.855}}, "dielectric_response": {"method": "Perturbation theory in r²SCAN+rVV10 by our DFT code, on a shifted 2×2×2 mesh, with the ions' part from the harmonic modes at Γ. One soft mode can dominate that part in a cell.", "known_error": "These weren't themselves checked against measurements. In 356 oxide cells both constants were a median 2% above those of a method in VASP, whose static constant erred by about 25% against measured oxides. That one was 1.6 to 1.8 times too high for five of nine films with much La or Zr, and only 0.4 to 0.6 of the four highest measured constants, those of Nb₂O₅, SrTa₂O₆, LaLuO₃ and a bismuth borate.", "electronic_dielectric_constant": 2.04, "static_dielectric_constant": 3.41, "mean_born_charges_e": {"B": 2.09, "O": -1.53, "Si": 3.13}}, "notes_on_the_results": {"caution": ["In this cell, as last relaxed in r²SCAN+rVV10 by our DFT code, boron has only two neighbours within 2 Å at 1 of 8 sites. The learned potential's fast quench often leaves such atoms, which a real glass needn't have. In r²SCAN+rVV10, cells with them typically have a harmonic mode at 1,800 to 2,100 cm⁻¹, which cells without them lack."]}, "run_times": ["r²SCAN+rVV10 relaxation, perturbation theory with a field and Allen–Feldman sums in our DFT code (98 atoms): 473 s on 16 vCPUs (AMD EPYC)."]}